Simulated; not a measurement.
{"formula": "SrTiSiO5", "space_group": "C2/c", "property": "point defect", "of": {"defect": "Ti vacancy"}, "method": {"name": "HSE06 supercell at one k-point, with the atoms held where r²SCAN left them after a search in PBEsol, and corrected for its size", "program": "VASP 6.6.1, with our DFT code for the band gap and the permittivities, and pydefect 0.10.1 for the correction"}, "notes": ["Charges from +4 to −4 were calculated, in a supercell of 80 atoms whose images lie 10.0 Å apart. There, at one mean-value k-point, away from Γ, VASP relaxed 77 defect structures with PBEsol, and then, with r²SCAN, the best at each charge that the defect held. A relaxation stops, often at its first step in the second functional, once it is predicted to gain under 4 meV more in the first or 8 meV in the second, and that gain is counted. One that runs out of steps may have up to 50 meV left. The size correction (after Kumagai and Oba) uses a static permittivity of 15 to over 200 by axis.", "The remaining notes are on the crystal's structure and ground state.", "In a wide-gap oxide of Ti, V, Nb, Ta, Mo or W, the gap in r²SCAN is typically 0 to 15% below the measured edge of absorption, by our tests."], "caution": "Some of these results are doubtful; see the notes after them.", "values": {"stable_charges": null, "transition_levels": null}, "structure": {"cell": {"a": 6.701, "b": 8.917, "c": 7.115, "beta": 113.64}, "sites": [["Sr", "4e", 0, 0.3314, 0.25], ["Ti", "4a", 0, 0, 0], ["Si", "4e", 0, 0.6858, 0.25], ["O", "4e", 0, 0.0611, 0.25], ["O", "8f", 0.0929, 0.2091, 0.6133], ["O", "8f", 0.1892, 0.4262, 0.9047]], "relaxed_in": "r²SCAN", "starting_structure": "a calculated one from the Alexandria database"}, "ground_state": {"method": "r²SCAN", "program": "our DFT code", "energy_above_hull_meV_per_atom": 4, "magnetic_order": "none"}, "notes_on_the_results": {"notes": ["VASP then ran HSE06 on ten of the defect's structures and on the perfect cell, with the atoms held. Those are the states that were stable in r²SCAN or might become so, and the hybrid hasn't tested any other charge. The valence-band top is the perfect cell's highest level, moved by r²SCAN's step from its k-point to the true top, and the gap of 4.5 eV is HSE06's by our DFT code.", "Its levels in HSE06 aren't settled, since not every run finished soundly.", "Counting from the valence-band top, the study from r²SCAN's energies, in the same gap, has (+4/+3) at 0.17 eV; (+3/+2) at 1.21 eV; (+2/+1) at 1.45 eV; (+1/−4) at 2.10 eV.", "These further numbers aren't settled. By HSE06's own states, at +4, +3, +2, +1, 0, −1, −2, −3 and −4, (+3/+2) lies 1.04 eV above the valence-band top, the metastable (−3/−4) lies 1.47 eV above the valence-band top, (+2/+1) lies 1.64 eV above the valence-band top, (+1/−1) lies 2.16 eV above the valence-band top and (−1/−4) lies 2.20 eV above the valence-band top."], "on_the_method": {"known_error": "This sort of defect wasn't checked systematically, but donors' levels deeper than 0.1 eV were 0.3 eV from measured ones on average, and anion vacancies' 0.5 eV."}}, "run_times": {"this_property": ["Our DFT code, r²SCAN single point (16 atoms, 48 k-points): 9 s on 4 vCPUs (AMD EPYC).", "Our DFT code, HSE06 single point with band energies (16 atoms, 30 k-points, bands at 5 k-points): 71 s on 16 vCPUs (AMD EPYC).", "Our DFT code, r²SCAN single point with band energies (16 atoms, 120 k-points, bands at 4 k-points): 14 s on 4 vCPUs (AMD EPYC).", "Our DFT code, r²SCAN DFPT Γ-point phonons, permittivity and Born charges with their ground state (16 atoms, 48 k-points, further k-points of its own for the field's response): 31 s on 16 vCPUs (AMD EPYC).", "Our DFT code, r²SCAN DFPT Γ-point phonons with their ground state (16 atoms, 192 k-points): 63 s on 16 vCPUs (AMD EPYC).", "pydefect, finite-size charge corrections, 92 runs: 2 to 8 s each on 4 vCPUs, summing to 5.4 min.", "Its runs, timed or not, include those on the perfect crystal, and the semilocal search for the defect's structures."]}}